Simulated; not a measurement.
{"formula": "BaCuSb", "space_group": "P-6m2", "property": "Mössbauer parameters", "of": {"nucleus": "121Sb"}, "method": {"name": "r²SCAN+rVV10", "program": "dft", "known_error": "In our tests its isomer shifts missed 16 measured ones by 0.5 mm/s on average, and its quadrupole couplings missed 83 measured ones of various elements, three of them Sb's, by 10% in the median."}, "notes": ["The parameters are for atoms at rest. Velocities are for the γ ray of 37.13 keV. The coupling is eQVzz, for the ground level's tabulated quadrupole moment Q of −543 mb (Stone, IAEA, INDC(NDS)-0833, 2021).", "The isomer shift is against InSb, from the density at the nucleus by a straight line that is fitted to the measured shifts of 16 sites. In our tests that line put InSb itself at +0.47 mm/s, and not at zero. How well it ranks similar crystals hasn't been tested.", "Spin–orbit coupling is left out, which can move the gradients at and beside Sb. In our tests it moved some heavy elements' by next to nothing, and Bi's in Bi₂Se₃ by over half."], "caution": "The crystal's structure or ground state is in some doubt; see the notes after the results.", "values": {"sites": {"Sb": {"isomer_shift_mm_per_s": 1.68, "quadrupole_coupling_mm_per_s": 3.47, "Vzz_1e21_V_per_m2": -7.92, "asymmetry": 0, "Vzz_axis": "along c"}}}, "structure": {"cell": {"a": 4.542, "c": 4.814}, "sites": [["Ba", "1a", 0, 0, 0], ["Cu", "1d", "1/3", "2/3", 0.5], ["Sb", "1f", "2/3", "1/3", 0.5]], "relaxed_in": "r²SCAN+rVV10", "starting_structure": "a calculated one from the Alexandria database"}, "ground_state": {"method": "r²SCAN+rVV10", "program": "dft", "energy_above_hull_meV_per_atom": 10, "magnetic_order": "none"}, "notes_on_the_results": {"notes": ["By Löwdin's projections, Sb's valence shell holds 1.54 s and 4.04 p electrons, of which the p orbital along the axis of Vzz holds 1.38 electrons, and the two across it 1.33 each on average. These counts move charge from anions to cations, so they compare only between sites with like neighbours, and to about 0.03 electron. In our tests an imbalance of under 0.2 electron followed the gradient poorly. In a few test crystals an s electron was worth about −19 mm/s of shift, and a p electron +1.", "The remaining notes are on the crystal's structure and ground state.", "The crystal lies 10 meV per atom above another structure of this formula, one from the Materials Project in space group P6_3/mmc.", "The ground state's bands, in r²SCAN+rVV10, touch or overlap only slightly, and that functional can close a real gap."]}, "run_times": {"this_property": ["r²SCAN+rVV10 single point with electric field gradients (3 atoms, 14,375 k-points): 17 s on 16 vCPUs (AMD EPYC).", "r²SCAN+rVV10 single point with electric field gradients (3 atoms, 5,508 k-points): 34 s on 4 vCPUs (AMD EPYC).", "r²SCAN+rVV10 single point (3 atoms, 3,150 k-points): 33 s on 4 vCPUs (AMD EPYC).", "Together these used 9.0 vCPU-minutes."]}}